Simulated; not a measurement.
{"kind": "the pinning of a ferroelectric domain wall by a point defect", "material": "HfO₂", "phase": "the polar orthorhombic phase (Pca2₁), with its long axis a, its polar and spacer layers of oxygen stacked along b, and its polar axis c. Its non-polar parent is taken as the cubic fluorite", "condition": "on its own relaxed lattice", "wall": "head-to-tail 90° wall on (011), a twin that exchanges b and c, by the operation (a,c,b)", "domains": "B is A under the operation (a,c,b) about a cation's site of the cubic fluorite. The tetragonal pattern is the oxygen columns' alternating shift along a.", "route": "As the wall moves, each oxygen stays within its own tetrahedron of cations.", "defect": "Si in place of Hf, neutral", "site": "at (0.5, 0.5, 0) of the non-polar parent's cell", "method": "Plane-wave PAW DFT at 0 K, with no applied field and no zero-point energy, in our DFT code, whose builds are named with the runs below. The main method is r²SCAN+rVV10, on whose forces the structures were relaxed. The periodic cell has 264 sites and two walls, and is 39 Å long. Its vectors are held at the clean cell's, midway through a step. The defect repeats every 8.8 Å along the wall, one to 74 Å², and every energy is for that area. One wall was put at 4 places, 3.6 Å apart. At each, the defect began on its own site, wherever the switching had carried that, and its diffusion wasn't searched. Deep in a domain the defect lies 11.3 Å or more from either wall. Each time DFT relaxed it, the learned potential PET-MAD then relaxed 11 shaken copies, and DFT tried the lowest other forms that it found, and those from the wall's other places, if any. PET-MAD also relaxed up to 16 starts each time with one nearby oxygen moved by about 1 Å. DFT tried up to three low forms from those, and any like forms from the other places, short of a hop, which lowered none of the structures. A wall's stated distance leaves out any slide or lean of under a fifth of a step. At its lowest place, the host's moves and any empty site count from a clean cell whose wall lies only about there, which can shift them by 0.1 Å or more. A climbing elastic band joins each place to the next. It began on the clean wall's path, and on another too where PET-MAD found a lower one from other orders of the moving rows. The values in r²SCAN, PBEsol, LDA and HSE06 are single points on the main method's structures, stretched to each one's own lattice, which tend to agree better than separate relaxations would. Our DFT code's energies are on a shifted 2×2×1 k-mesh, at a cutoff of 540 eV (510 in HSE06). Its search for lower electronic states was on for each of those points, which were closed shells, without spin.", "numerical_checks": "For 55 cases in AlN, GaN and ZnO, a cell of 1.5 or 2 times the area, with longer columns, changed 54 bindings by 0.012 eV on average (7% of their mean size, and 0.15 eV at most, though some under 0.04 eV rose by half or more), and one by 0.22 eV, or 46% (GaN's N vacancy with a charge of +3, which took another form in the wider cell). But the barrier through the defect, less the clean wall's, fell in 46 of the 47 that have one, on average by about 100% of its mean size, and in nine enough to change its sign. For three defects in PbTiO₃, at 2.25 times the area, those two changes were 27% and 87%. For six at HfO₂'s Pbca wall, at twice the area, they were 7% and 104%, and for a charged vacancy the second changed sign. At another of HfO₂'s (010) walls three bindings fell by 8 to 38%, most for a charged vacancy that had held the wall partway through a step. So barriers, and such bindings, hold only for the cell that is named. Other walls of fluorites, and the niobates, hadn't been compared so. In 16 cases VASP's bindings on the same structures differed by 4% on average. Three times as many shaken copies changed none of 15 defects in AlN, HfO₂ and PbTiO₃ by over 1 meV, but shakes can miss a lower form altogether. Only fluorites can have had such starts, and the method says if they did. ", "series": ["The head-to-tail 90° wall on (011), a twin that exchanges b and c, by the operation (a,c,b), moving so that each oxygen stays within its own tetrahedron of cations, in HfO₂, on its own relaxed lattice, with a defect at (0.5, 0.5, 0) of the non-polar parent's cell, in a supercell of 264 sites, changing the defect", "The head-to-tail 90° wall on (011), a twin that exchanges b and c, by the operation (a,c,b), moving so that each oxygen stays within its own tetrahedron of cations, with Si in place of a cation, neutral, at (0.5, 0.5, 0) of the non-polar parent's cell, in a supercell of 264 sites, changing the crystal"], "lab_check": "No measured wall energy, barrier or binding energy was found for HfO₂ or ZrO₂, so these values are unchecked. Of the first twelve 180° walls calculated in Hf₀.₅Zr₀.₅O₂, the main method's lowest is the one that is locally Pbca, which is the one that has been imaged (PMC8814215). That is a weak test, since earlier calculations agree. A preprint's line scans find more La at two of HfO₂'s walls than in the domains (arXiv:2603.15041), and our mark, set beforehand, was that La paired with a vacancy binds by over 0.05 eV at more than half of the walls. It does so at four of the six that were calculated, one of them by only 0.07 eV, and the other two give no binding, since the vacancy hops. That too is weak, as it tests only a sign, and our rule for telling a hop was settled after those runs.", "doubts": ["Some of these results are doubtful; see the notes after them."], "frame": "The wall lies in the xy plane, with the domain A above it and B below, and a step moves it upwards, so that B grows. From the non-polar parent, A's cations are shifted against its anions towards +x, and B's towards −x, and at a 90° wall both towards +z as well. A row is a line of atoms along x.", "meanings": "The binding energy is how far the lowest of the wall's places lies below the defect deep in the domain that it prefers. It's about zero or negative for a defect that repels the wall. The highest climb is the largest rise from any place to a later one as the wall passes, where steps beyond those calculated are taken to have the clean barrier.", "binding_energy_eV": {"r²SCAN+rVV10": 0.991, "r²SCAN": 1.015, "PBEsol": 0.737, "LDA": 0.709, "HSE06": 1.0}, "energy_deep_in_B_less_that_deep_in_A_eV": {"r²SCAN+rVV10": -0.007, "r²SCAN": 0.007, "PBEsol": -0.021, "LDA": -0.029, "HSE06": 0.013}, "clean_wall's_barrier_eV": {"r²SCAN+rVV10": 0.069, "r²SCAN": 0.064, "PBEsol": 0.079, "LDA": 0.088, "HSE06": 0.06}, "highest_climb_to_pass_the_defect_upwards_and_downwards_eV": {"r²SCAN+rVV10": [1.06, 1.066], "r²SCAN": [1.085, 1.079], "PBEsol": [0.816, 0.837], "LDA": [0.797, 0.826], "HSE06": [1.073, 1.06]}, "agreement": "The methods agree on the sign of the defect's binding energy to the wall, and span 30% of the largest value. The methods agree on the sign of the highest climb to pass the defect, in the harder direction, less the clean wall's barrier, and span 28% of the largest value.", "as_the_wall_passes": {"states": ["defect deep in A", "wall 0.2 Å above the defect", "defect deep in B"], "energies_eV": {"r²SCAN+rVV10": [0.0, -0.997, -0.007], "r²SCAN": [0.0, -1.015, 0.007], "PBEsol": [0.0, -0.758, -0.021], "LDA": [0.0, -0.738, -0.029], "HSE06": [0.0, -1.0, 0.013]}}, "in_r²SCAN+rVV10": {"clean_wall_energy_mJ_per_m2": 348, "single_domain": {"lattice_Å": {"a": 5.231, "b": 5.018, "c": 5.043}, "change_of_polarisation_as_the_wall_passes_by_Berry_phases_µC_per_cm2": 76.6}, "deep_in_A": {"Si in place of Hf": {"distances_to_the_nearest_counter_ions_Å": [1.72, 1.77, 1.8, 1.84, 1.88, 2.27, 2.96, 3.18], "Bader_charge": 3.28}, "furthest_move_of_a_host_atom": "O, by 0.61 Å"}, "deep_in_B": {"Si in place of Hf": {"distances_to_the_nearest_counter_ions_Å": [1.76, 1.79, 1.79, 1.85, 1.92, 2.03, 3.02, 3.25], "Bader_charge": 3.29}, "furthest_move_of_a_host_atom": "O, by 0.62 Å"}, "at_the_lowest_of_the_wall's_places": {"Si in place of Hf": {"distances_to_the_nearest_counter_ions_Å": [1.63, 1.64, 1.65, 1.66, 3.12, 3.14, 3.16, 3.19], "Bader_charge": 3.31}, "furthest_move_of_a_host_atom": "O, by 0.45 Å"}}, "from_the_last_filled_level_to_the_first_empty_one_on_the_k-mesh_deep_in_A_deep_in_B_and_at_the_lowest_place_eV": {"r²SCAN+rVV10": [4.94, 4.92, 4.87], "HSE06": [6.08, 6.06, 5.97], "with_the_walls_and_no_defect": {"r²SCAN+rVV10": 4.98, "HSE06": 6.11}}, "structure_in_r²SCAN+rVV10": {"about": "The atoms within 3.9 Å of the defect at the lowest of the wall's places, in Å from it.", "atoms": ["Si 0.000 0.000 0.000", "O -0.228 -1.212 1.074", "O -1.325 0.150 -0.957", "O 0.025 1.315 0.998", "O 1.538 0.293 -0.538", "O 2.082 -2.276 -0.491", "Hf 2.016 2.001 1.314", "O 1.890 0.214 2.500", "O -1.999 -2.373 -0.582", "O 0.838 -1.443 -2.718", "O 0.126 1.275 -2.943", "Hf -1.690 2.361 1.412", "Hf 0.196 -0.664 3.159", "O -1.473 2.868 -0.605", "O -1.452 0.672 2.974", "Hf -3.386 -0.668 -0.530", "O -3.206 0.959 1.034", "Hf -1.793 1.926 -2.354", "Hf 3.428 -0.642 -0.568", "O 1.827 3.008 -0.445", "Hf -1.637 -2.991 1.313", "Hf 1.790 2.202 -2.340"]}, "notes_on_the_results": {"doubts": ["From 3 of its places all or part of the flat wall leant or moved, as it relaxed or in the search for lower forms.", "The wall rested on only one side of the defect, so no band passes it, and the highest climb is only an estimate from the clean barrier."]}, "run_times": ["r²SCAN+rVV10 relaxation of the unit cell in our DFT code, with starts or steps proposed by the learned potential PET-MAD, and its Berry phases (12 atoms): 73 s on 8 vCPUs (AMD EPYC).", "r²SCAN+rVV10 relaxations and elastic bands of a clean wall in our DFT code, with starts or steps proposed by the learned potential PET-MAD (132 atoms): 3,622 s on 8 vCPUs (AMD EPYC).", "r²SCAN+rVV10 single points in our DFT code, with a search for lower electronic states (132 atoms): 1,053 s on 8 vCPUs (AMD EPYC).", "r²SCAN+rVV10 relaxations and elastic bands of the clean wall in the defect's cell, in our DFT code, with starts or steps proposed by the learned potential PET-MAD (264 atoms): 4,125 s on 32 vCPUs (AMD EPYC).", "r²SCAN+rVV10 relaxations of the defect with the wall at one place, in our DFT code, with starts or steps proposed by the learned potential PET-MAD, 6 runs (264 atoms): 522 to 1,648 s each on 16 vCPUs (AMD EPYC, Intel Xeon).", "r²SCAN+rVV10 relaxations in our DFT code, where the defect's forms at the wall's places differed, from each other's (264 atoms): 6,404 s on 16 vCPUs (AMD EPYC).", "a search by the learned potential PET-MAD for forms of the defect with one anion moved far, and r²SCAN+rVV10 relaxations in our DFT code of any low ones, 6 runs: 135 to 518 s each on 16 vCPUs (AMD EPYC, Intel Xeon).", "r²SCAN+rVV10 single points in our DFT code, with a search for lower electronic states, 2 runs (264 atoms): 1,595 to 2,126 s each on 16 vCPUs (AMD EPYC, Intel Xeon).", "r²SCAN relaxation of the unit cell in our DFT code, with starts or steps proposed by the learned potential PET-MAD, and its Berry phases (12 atoms): 61 s on 8 vCPUs (AMD EPYC).", "r²SCAN single points in our DFT code, with a search for lower electronic states, 2 runs (264 atoms): 1,973 to 2,735 s each on 16 vCPUs (AMD EPYC).", "PBEsol relaxation of the unit cell in our DFT code, with starts or steps proposed by the learned potential PET-MAD, and its Berry phases (12 atoms): 63 s on 8 vCPUs (AMD EPYC).", "PBEsol single points in our DFT code, with a search for lower electronic states, 2 runs (264 atoms): 284 to 509 s each on 16 vCPUs (AMD EPYC, Intel Xeon).", "LDA relaxation of the unit cell in our DFT code, with starts or steps proposed by the learned potential PET-MAD, and its Berry phases (12 atoms): 55 s on 8 vCPUs (AMD EPYC).", "LDA single points in our DFT code, with a search for lower electronic states, 2 runs (264 atoms): 417 to 508 s each on 16 vCPUs (AMD EPYC).", "HSE06 relaxation of the unit cell in our DFT code, with starts or steps proposed by the learned potential PET-MAD (12 atoms): 63 s on 8 vCPUs (AMD EPYC).", "HSE06 single points in our DFT code, with a search for lower electronic states, 2 runs (264 atoms): 153 to 263 s each on one H100."]}